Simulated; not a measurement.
{"formula": "Tb2O2(CO3)", "space_group": "Cmcm", "property": "effective masses", "method": {"name": "r²SCAN without spin–orbit coupling or phonons, as the bare bands' conductivity masses, averaged over each edge's carriers at 300 K", "program": "Our DFT code and BoltzTraP2 26.3.1", "known_error": "We have no test with 4f electrons in the core, and in our tests against HSE06 with spin–orbit coupling, r²SCAN's mean masses were 8% off for the electrons of 12 semiconductors and 13% off for the holes of nine, which were mostly too light."}, "notes": ["A carrier's mass is the harmonic mean over directions.", "The distance to the next band is the least at one k-point, among the states within 0.1 eV of the edge.", "Real 4f levels, which are left out, can lie within the gap, and then take the place of a band edge.", "Coordinates of k are in the reciprocal axes of the conventional cell.", "The remaining notes are on the crystal's structure and ground state.", "Tb is calculated as trivalent, with its 4f electrons held in the core, so their moment and levels are left out. Its PAW file is pslibrary's, regenerated with an added f projector that was set by agreement with VASP.", "Tb's filled 4f level can really lie above the anions' bands, and narrow the gap greatly.", "The gap in r²SCAN is usually too narrow, unless a real 4f level lies inside it."], "structure": {"cell": {"a": 3.782, "b": 6.843, "c": 15.143}, "sites": [["Tb", "8f", 0, 0.165, 0.0936], ["C", "4c", 0, 0.4272, 0.25], ["O", "4c", 0, 0.242, 0.25], ["O", "8f", 0, 0.1636, 0.5577], ["O", "8f", 0, 0.4845, 0.6748]], "relaxed_in": "r²SCAN", "starting_structure": "a calculated one, made by putting other elements into a structure from the Materials Project or the Crystallography Open Database and relaxing it with the learned potential PET-OMat"}, "values": {"electron_mass_mₑ": 1.1, "electron_masses_by_direction_mₑ": {"along a": 0.83, "along b": 0.87, "along c": 2.4}, "electron_density_of_states_mass_mₑ": 1.8, "effective_density_of_conduction_states_at_300_K_per_cm3": 6.2e+19, "conduction_bottom_at": "near k = (0.32, 1, 0)", "distance_to_the_next_conduction_band_eV": 0.0, "hole_mass_mₑ": 1.7, "hole_masses_by_direction_mₑ": {"along c": 1.1, "along b": 2.0, "along a": 3.1}, "hole_density_of_states_mass_mₑ": 2.9, "effective_density_of_valence_states_at_300_K_per_cm3": 1.2e+20, "valence_top_at": "near k = (0.26, 1, 0)", "distance_to_the_next_valence_band_eV": 0.08}, "ground_state": {"method": "r²SCAN", "program": "our DFT code", "energy_above_hull_meV_per_atom": 0, "magnetic_order_without_4f_moments": "none"}, "run_times": {"this_property": ["Our DFT code, r²SCAN single point with band energies, 5 runs (16 atoms, 48 k-points): from 11 s (bands at 72 k-points) to 19 s (bands at 320 k-points) on 16 vCPUs (Intel Xeon), summing to 72 s.", "Our DFT code, r²SCAN single point with band energies (16 atoms, 48 k-points, bands at 1 k-point): 8 s on 4 vCPUs (Intel Xeon).", "BoltzTraP2, band interpolation and Boltzmann transport (16 atoms, 6 bands, 525 irreducible k-points): 11 s on 4 vCPUs (AMD EPYC).", "Together these used 20 vCPU-minutes."]}}